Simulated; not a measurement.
{"series": "Guests on sites of Ru at the I2 stacking fault on (0 0 0 1) in hcp Ru", "what_changes": "the guest", "about": "These values are gathered from the members' own records, and the series may have further members that aren't given here. A pair of members is compared in the methods that have both. The methods disagree on it if two put it in opposite orders, each by more than any stated margin, and it's otherwise too close to tell if one is within that margin. Signs are counted likewise. A percentage is null where the mean size is within the margin. Agreement between methods doesn't show that they're right.", "quantities": [{"quantity": "the segregation energy on the site nearest the fault's middle, in eV", "methods_and_checks": [{"for": ["a vacancy of Ru"], "about": "Each energy is against a site far from the fault, and is negative where the fault binds the guest. r²SCAN relaxed a member in our DFT code, with plane waves and PAW, and any other functional is a single point on that structure, scaled to its own volume but for HSE06 and TASK. These segregation energies haven't been checked against measurements."}, {"for": ["Li on a site of Ru", "Be on a site of Ru", "Mg on a site of Ru", "Al on a site of Ru", "Si on a site of Ru", "P on a site of Ru", "S on a site of Ru", "Ca on a site of Ru", "Sc on a site of Ru", "Ti on a site of Ru", "V on a site of Ru", "Cr on a site of Ru", "Mn on a site of Ru", "Co on a site of Ru", "Ni on a site of Ru", "Cu on a site of Ru", "Zn on a site of Ru", "Ga on a site of Ru", "Ge on a site of Ru", "As on a site of Ru", "Se on a site of Ru", "Y on a site of Ru", "Zr on a site of Ru", "Nb on a site of Ru", "Mo on a site of Ru", "Rh on a site of Ru", "Pd on a site of Ru", "Ag on a site of Ru", "Cd on a site of Ru", "In on a site of Ru", "Sn on a site of Ru", "Sb on a site of Ru", "Te on a site of Ru", "Hf on a site of Ru", "Ta on a site of Ru", "W on a site of Ru", "Re on a site of Ru", "Os on a site of Ru", "Ir on a site of Ru", "Pt on a site of Ru", "Pb on a site of Ru"], "about": "Each energy is against a site far from the fault, and is negative where the fault binds the guest. r²SCAN relaxed a member in our DFT code, with plane waves and PAW, and any other functional is a single point on that structure, scaled to its own volume but for HSE06 and TASK. No segregation energy has been checked directly. The changes that they imply in an intrinsic fault's energy missed their check against four measured alloys of Cu and Ag, with 5 to 10% of solute: all fell, as measured, but the median error was 75% (8 mJ/m²), and the three of Cu fell too far."}], "members": [{"member": "a vacancy of Ru", "note": "The two farthest sites differ by 0.030 eV, or 13% of the largest energy near the fault, so the reference is that uncertain.", "r2SCAN": -0.236, "PBEsol": -0.228, "RPBE": -0.224}, {"member": "Li on a site of Ru", "note": "The two farthest sites differ by 0.036 eV, or 11% of the largest energy near the fault, so the reference is that uncertain.", "r2SCAN": -0.341, "PBEsol": -0.324, "RPBE": -0.323}, {"member": "Be on a site of Ru", "r2SCAN": -0.215, "PBEsol": -0.216, "RPBE": -0.193}, {"member": "Mg on a site of Ru", "note": "The two farthest sites differ by 0.039 eV, or 7% of the largest energy near the fault, so the reference is that uncertain.", "r2SCAN": -0.559, "PBEsol": -0.545, "RPBE": -0.53}, {"member": "Al on a site of Ru", "note": "The two farthest sites differ by 0.027 eV, or 7% of the largest energy near the fault, so the reference is that uncertain.", "r2SCAN": -0.413, "PBEsol": -0.413, "RPBE": -0.383}, {"member": "Si on a site of Ru", "r2SCAN": -0.342, "PBEsol": -0.348, "RPBE": -0.317}, {"member": "P on a site of Ru", "r2SCAN": -0.423, "PBEsol": -0.389, "RPBE": -0.38}, {"member": "S on a site of Ru", "note": "The guest lies 0.49 Å off its site at the reference, and not every direction was tried at each site. ", "r2SCAN": -0.65, "PBEsol": -0.557, "RPBE": -0.569}, {"member": "Ca on a site of Ru", "note": "The two farthest sites differ by 0.045 eV, or 4% of the largest energy near the fault, so the reference is that uncertain.", "r2SCAN": -1.014, "PBEsol": -0.93, "RPBE": -0.945}, {"member": "Sc on a site of Ru", "r2SCAN": -0.6, "PBEsol": -0.558, "RPBE": -0.555}, {"member": "Ti on a site of Ru", "r2SCAN": -0.259, "PBEsol": -0.241, "RPBE": -0.236}, {"member": "V on a site of Ru", "note": "The two farthest sites differ by 0.015 eV, or 28% of the largest energy near the fault, so the reference is that uncertain.", "r2SCAN": -0.053, "PBEsol": -0.041, "RPBE": -0.043}, {"member": "Cr on a site of Ru", "note": "In PBEsol the largest moments at the main sites are 0, 0.37 and 0 μB, unlike r²SCAN's, so its energies are of another magnetic state. In RPBE the largest moments at the main sites are 0, 1.57 and 0 μB, unlike r²SCAN's, so its energies are of another magnetic state.", "r2SCAN": -0.106, "PBEsol": 0.115, "RPBE": 0.048}, {"member": "Mn on a site of Ru", "note": "In PBEsol the largest moments at the main sites are 1.35, 2.41 and 1.62 μB, unlike r²SCAN's, so its energies are of another magnetic state.", "r2SCAN": -0.275, "PBEsol": -0.012, "RPBE": -0.144}, {"member": "Co on a site of Ru", "note": "In PBEsol the largest moments at the main sites are 0, 0 and 0 μB, unlike r²SCAN's, so its energies are of another magnetic state. In RPBE the largest moments at the main sites are 0.5, 1.04 and 0.6 μB, unlike r²SCAN's, so its energies are of another magnetic state.", "r2SCAN": -0.12, "PBEsol": -0.051, "RPBE": -0.076}, {"member": "Ni on a site of Ru", "r2SCAN": -0.217, "PBEsol": -0.207, "RPBE": -0.206}, {"member": "Cu on a site of Ru", "note": "The two farthest sites differ by 0.034 eV, or 9% of the largest energy near the fault, so the reference is that uncertain.", "r2SCAN": -0.362, "PBEsol": -0.351, "RPBE": -0.35}, {"member": "Zn on a site of Ru", "note": "The two farthest sites differ by 0.038 eV, or 8% of the largest energy near the fault, so the reference is that uncertain.", "r2SCAN": -0.462, "PBEsol": -0.449, "RPBE": -0.445}, {"member": "Ga on a site of Ru", "note": "The two farthest sites differ by 0.033 eV, or 7% of the largest energy near the fault, so the reference is that uncertain.", "r2SCAN": -0.49, "PBEsol": -0.48, "RPBE": -0.465}, {"member": "Ge on a site of Ru", "note": "The two farthest sites differ by 0.027 eV, or 5% of the largest energy near the fault, so the reference is that uncertain.", "r2SCAN": -0.519, "PBEsol": -0.504, "RPBE": -0.483}, {"member": "As on a site of Ru", "r2SCAN": -0.607, "PBEsol": -0.57, "RPBE": -0.555}, {"member": "Se on a site of Ru", "note": "The two farthest sites differ by 0.031 eV, or 4% of the largest energy near the fault, so the reference is that uncertain.", "r2SCAN": -0.775, "PBEsol": -0.691, "RPBE": -0.688}, {"member": "Y on a site of Ru", "note": "The two farthest sites differ by 0.031 eV, or 3% of the largest energy near the fault, so the reference is that uncertain.", "r2SCAN": -1.027, "PBEsol": -0.945, "RPBE": -0.934}, {"member": "Zr on a site of Ru", "r2SCAN": -0.602, "PBEsol": -0.559, "RPBE": -0.537}, {"member": "Nb on a site of Ru", "r2SCAN": -0.265, "PBEsol": -0.246, "RPBE": -0.227}, {"member": "Mo on a site of Ru", "r2SCAN": -0.05, "PBEsol": -0.047, "RPBE": -0.037}, {"member": "Rh on a site of Ru", "r2SCAN": -0.162, "PBEsol": -0.148, "RPBE": -0.148}, {"member": "Pd on a site of Ru", "note": "The two farthest sites differ by 0.032 eV, or 8% of the largest energy near the fault, so the reference is that uncertain.", "r2SCAN": -0.405, "PBEsol": -0.375, "RPBE": -0.375}, {"member": "Ag on a site of Ru", "note": "The two farthest sites differ by 0.049 eV, or 8% of the largest energy near the fault, so the reference is that uncertain.", "r2SCAN": -0.652, "PBEsol": -0.605, "RPBE": -0.608}, {"member": "Cd on a site of Ru", "note": "The two farthest sites differ by 0.055 eV, or 7% of the largest energy near the fault, so the reference is that uncertain.", "r2SCAN": -0.794, "PBEsol": -0.745, "RPBE": -0.743, "r2SCAN in VASP": -0.795}, {"member": "In on a site of Ru", "note": "The two farthest sites differ by 0.052 eV, or 6% of the largest energy near the fault, so the reference is that uncertain.", "r2SCAN": -0.831, "PBEsol": -0.79, "RPBE": -0.773}, {"member": "Sn on a site of Ru", "note": "The two farthest sites differ by 0.045 eV, or 5% of the largest energy near the fault, so the reference is that uncertain.", "r2SCAN": -0.83, "PBEsol": -0.796, "RPBE": -0.768}, {"member": "Sb on a site of Ru", "note": "The two farthest sites differ by 0.038 eV, or 4% of the largest energy near the fault, so the reference is that uncertain.", "r2SCAN": -0.845, "PBEsol": -0.807, "RPBE": -0.775}, {"member": "Te on a site of Ru", "note": "The two farthest sites differ by 0.033 eV, or 4% of the largest energy near the fault, so the reference is that uncertain.", "r2SCAN": -0.908, "PBEsol": -0.852, "RPBE": -0.829}, {"member": "Hf on a site of Ru", "r2SCAN": -0.577, "PBEsol": -0.55, "RPBE": -0.535}, {"member": "Ta on a site of Ru", "r2SCAN": -0.292, "PBEsol": -0.283, "RPBE": -0.263}, {"member": "W on a site of Ru", "r2SCAN": -0.086, "PBEsol": -0.087, "RPBE": -0.072}, {"member": "Re on a site of Ru", "note": "The two farthest sites differ by 0.013 eV, or 54% of the largest energy near the fault, so the reference is that uncertain.", "r2SCAN": 0.024, "PBEsol": 0.017, "RPBE": 0.026}, {"member": "Os on a site of Ru", "r2SCAN": 0.02, "PBEsol": 0.015, "RPBE": 0.022}, {"member": "Ir on a site of Ru", "r2SCAN": -0.113, "PBEsol": -0.106, "RPBE": -0.098}, {"member": "Pt on a site of Ru", "r2SCAN": -0.359, "PBEsol": -0.334, "RPBE": -0.326}, {"member": "Pb on a site of Ru", "note": "The two farthest sites differ by 0.057 eV, or 5% of the largest energy near the fault, so the reference is that uncertain.", "r2SCAN": -1.054, "PBEsol": -0.996, "RPBE": -0.972}], "agreement": {"margin": 0.01, "all methods": {"on_each_member's_sign": {"agree": 41, "disagree": 1}, "on_each_pair's_order": {"agree": 811, "disagree": 19, "too_close_to_tell": 31}}, "PBEsol against r2SCAN": {"on_each_member's_sign": {"agree": 41, "disagree": 1}, "on_each_pair's_order": {"agree": 817, "disagree": 18, "too_close_to_tell": 26}, "mean_difference": 0.0385, "mean_absolute_difference_as_percent_of_the_mean_size": 8.8, "mean_absolute_difference_in_changes_between_members_as_percent_of_their_mean_size": 13.6}, "RPBE against r2SCAN": {"on_each_member's_sign": {"agree": 41, "disagree": 1}, "on_each_pair's_order": {"agree": 824, "disagree": 10, "too_close_to_tell": 27}, "mean_difference": 0.0431, "mean_absolute_difference_as_percent_of_the_mean_size": 9.6, "mean_absolute_difference_in_changes_between_members_as_percent_of_their_mean_size": 10.3}}}, {"quantity": "the segregation energy on the next site, 3.2 Å from the fault's middle, in eV", "methods_and_checks": [{"for": ["a vacancy of Ru"], "about": "Each energy is against a site far from the fault, and is negative where the fault binds the guest. r²SCAN relaxed a member in our DFT code, with plane waves and PAW, and any other functional is a single point on that structure, scaled to its own volume but for HSE06 and TASK. These segregation energies haven't been checked against measurements."}, {"for": ["Li on a site of Ru", "Be on a site of Ru", "Mg on a site of Ru", "Al on a site of Ru", "Si on a site of Ru", "P on a site of Ru", "S on a site of Ru", "Ca on a site of Ru", "Sc on a site of Ru", "Ti on a site of Ru", "V on a site of Ru", "Cr on a site of Ru", "Mn on a site of Ru", "Co on a site of Ru", "Ni on a site of Ru", "Cu on a site of Ru", "Zn on a site of Ru", "Ga on a site of Ru", "Ge on a site of Ru", "As on a site of Ru", "Se on a site of Ru", "Y on a site of Ru", "Zr on a site of Ru", "Nb on a site of Ru", "Mo on a site of Ru", "Rh on a site of Ru", "Pd on a site of Ru", "Ag on a site of Ru", "Cd on a site of Ru", "In on a site of Ru", "Sn on a site of Ru", "Sb on a site of Ru", "Te on a site of Ru", "Hf on a site of Ru", "Ta on a site of Ru", "W on a site of Ru", "Re on a site of Ru", "Os on a site of Ru", "Ir on a site of Ru", "Pt on a site of Ru", "Pb on a site of Ru"], "about": "Each energy is against a site far from the fault, and is negative where the fault binds the guest. r²SCAN relaxed a member in our DFT code, with plane waves and PAW, and any other functional is a single point on that structure, scaled to its own volume but for HSE06 and TASK. No segregation energy has been checked directly. The changes that they imply in an intrinsic fault's energy missed their check against four measured alloys of Cu and Ag, with 5 to 10% of solute: all fell, as measured, but the median error was 75% (8 mJ/m²), and the three of Cu fell too far."}], "members": [{"member": "a vacancy of Ru", "note": "The two farthest sites differ by 0.030 eV, or 13% of the largest energy near the fault, so the reference is that uncertain.", "r2SCAN": -0.039, "PBEsol": -0.036, "RPBE": -0.036}, {"member": "Li on a site of Ru", "note": "The two farthest sites differ by 0.036 eV, or 11% of the largest energy near the fault, so the reference is that uncertain.", "r2SCAN": -0.062, "PBEsol": -0.056, "RPBE": -0.059}, {"member": "Be on a site of Ru", "r2SCAN": -0.062, "PBEsol": -0.064, "RPBE": -0.057}, {"member": "Mg on a site of Ru", "note": "The two farthest sites differ by 0.039 eV, or 7% of the largest energy near the fault, so the reference is that uncertain.", "r2SCAN": -0.119, "PBEsol": -0.109, "RPBE": -0.111}, {"member": "Al on a site of Ru", "note": "The two farthest sites differ by 0.027 eV, or 7% of the largest energy near the fault, so the reference is that uncertain.", "r2SCAN": -0.111, "PBEsol": -0.108, "RPBE": -0.102}, {"member": "Si on a site of Ru", "r2SCAN": -0.131, "PBEsol": -0.13, "RPBE": -0.119}, {"member": "P on a site of Ru", "r2SCAN": -0.173, "PBEsol": -0.168, "RPBE": -0.156}, {"member": "S on a site of Ru", "note": "The guest lies 0.49 Å off its site at the reference, and not every direction was tried at each site. ", "r2SCAN": -0.246, "PBEsol": -0.225, "RPBE": -0.222}, {"member": "Ca on a site of Ru", "note": "The two farthest sites differ by 0.045 eV, or 4% of the largest energy near the fault, so the reference is that uncertain.", "r2SCAN": -0.239, "PBEsol": -0.203, "RPBE": -0.217}, {"member": "Sc on a site of Ru", "r2SCAN": -0.12, "PBEsol": -0.101, "RPBE": -0.109}, {"member": "Ti on a site of Ru", "r2SCAN": -0.052, "PBEsol": -0.044, "RPBE": -0.047}, {"member": "V on a site of Ru", "note": "The two farthest sites differ by 0.015 eV, or 28% of the largest energy near the fault, so the reference is that uncertain.", "r2SCAN": -0.036, "PBEsol": -0.031, "RPBE": -0.033}, {"member": "Cr on a site of Ru", "note": "In PBEsol the largest moments at the main sites are 0, 0.37 and 0 μB, unlike r²SCAN's, so its energies are of another magnetic state. In RPBE the largest moments at the main sites are 0, 1.57 and 0 μB, unlike r²SCAN's, so its energies are of another magnetic state.", "r2SCAN": -0.033, "PBEsol": -0.023, "RPBE": -0.023}, {"member": "Mn on a site of Ru", "note": "In PBEsol the largest moments at the main sites are 1.35, 2.41 and 1.62 μB, unlike r²SCAN's, so its energies are of another magnetic state.", "r2SCAN": -0.047, "PBEsol": 0.003, "RPBE": -0.02}, {"member": "Co on a site of Ru", "note": "In PBEsol the largest moments at the main sites are 0, 0 and 0 μB, unlike r²SCAN's, so its energies are of another magnetic state. In RPBE the largest moments at the main sites are 0.5, 1.04 and 0.6 μB, unlike r²SCAN's, so its energies are of another magnetic state.", "r2SCAN": -0.019, "PBEsol": -0.016, "RPBE": -0.014}, {"member": "Ni on a site of Ru", "r2SCAN": -0.03, "PBEsol": -0.032, "RPBE": -0.028}, {"member": "Cu on a site of Ru", "note": "The two farthest sites differ by 0.034 eV, or 9% of the largest energy near the fault, so the reference is that uncertain.", "r2SCAN": -0.06, "PBEsol": -0.06, "RPBE": -0.058}, {"member": "Zn on a site of Ru", "note": "The two farthest sites differ by 0.038 eV, or 8% of the largest energy near the fault, so the reference is that uncertain.", "r2SCAN": -0.1, "PBEsol": -0.095, "RPBE": -0.095}, {"member": "Ga on a site of Ru", "note": "The two farthest sites differ by 0.033 eV, or 7% of the largest energy near the fault, so the reference is that uncertain.", "r2SCAN": -0.13, "PBEsol": -0.126, "RPBE": -0.121}, {"member": "Ge on a site of Ru", "note": "The two farthest sites differ by 0.027 eV, or 5% of the largest energy near the fault, so the reference is that uncertain.", "r2SCAN": -0.165, "PBEsol": -0.16, "RPBE": -0.151}, {"member": "As on a site of Ru", "r2SCAN": -0.213, "PBEsol": -0.203, "RPBE": -0.193}, {"member": "Se on a site of Ru", "note": "The two farthest sites differ by 0.031 eV, or 4% of the largest energy near the fault, so the reference is that uncertain.", "r2SCAN": -0.281, "PBEsol": -0.26, "RPBE": -0.253}, {"member": "Y on a site of Ru", "note": "The two farthest sites differ by 0.031 eV, or 3% of the largest energy near the fault, so the reference is that uncertain.", "r2SCAN": -0.235, "PBEsol": -0.205, "RPBE": -0.209}, {"member": "Zr on a site of Ru", "r2SCAN": -0.115, "PBEsol": -0.099, "RPBE": -0.101}, {"member": "Nb on a site of Ru", "r2SCAN": -0.05, "PBEsol": -0.043, "RPBE": -0.045}, {"member": "Mo on a site of Ru", "r2SCAN": -0.026, "PBEsol": -0.022, "RPBE": -0.024}, {"member": "Rh on a site of Ru", "r2SCAN": -0.002, "PBEsol": -0.003, "RPBE": -0.001}, {"member": "Pd on a site of Ru", "note": "The two farthest sites differ by 0.032 eV, or 8% of the largest energy near the fault, so the reference is that uncertain.", "r2SCAN": -0.041, "PBEsol": -0.037, "RPBE": -0.038}, {"member": "Ag on a site of Ru", "note": "The two farthest sites differ by 0.049 eV, or 8% of the largest energy near the fault, so the reference is that uncertain.", "r2SCAN": -0.111, "PBEsol": -0.098, "RPBE": -0.103}, {"member": "Cd on a site of Ru", "note": "The two farthest sites differ by 0.055 eV, or 7% of the largest energy near the fault, so the reference is that uncertain.", "r2SCAN": -0.167, "PBEsol": -0.151, "RPBE": -0.154, "r2SCAN in VASP": -0.167}, {"member": "In on a site of Ru", "note": "The two farthest sites differ by 0.052 eV, or 6% of the largest energy near the fault, so the reference is that uncertain.", "r2SCAN": -0.198, "PBEsol": -0.184, "RPBE": -0.182}, {"member": "Sn on a site of Ru", "note": "The two farthest sites differ by 0.045 eV, or 5% of the largest energy near the fault, so the reference is that uncertain.", "r2SCAN": -0.224, "PBEsol": -0.212, "RPBE": -0.205}, {"member": "Sb on a site of Ru", "note": "The two farthest sites differ by 0.038 eV, or 4% of the largest energy near the fault, so the reference is that uncertain.", "r2SCAN": -0.255, "PBEsol": -0.242, "RPBE": -0.231}, {"member": "Te on a site of Ru", "note": "The two farthest sites differ by 0.033 eV, or 4% of the largest energy near the fault, so the reference is that uncertain.", "r2SCAN": -0.294, "PBEsol": -0.279, "RPBE": -0.267}, {"member": "Hf on a site of Ru", "r2SCAN": -0.107, "PBEsol": -0.094, "RPBE": -0.099}, {"member": "Ta on a site of Ru", "r2SCAN": -0.056, "PBEsol": -0.05, "RPBE": -0.051}, {"member": "W on a site of Ru", "r2SCAN": -0.035, "PBEsol": -0.03, "RPBE": -0.033}, {"member": "Re on a site of Ru", "note": "The two farthest sites differ by 0.013 eV, or 54% of the largest energy near the fault, so the reference is that uncertain.", "r2SCAN": -0.022, "PBEsol": -0.018, "RPBE": -0.021}, {"member": "Os on a site of Ru", "r2SCAN": -0.008, "PBEsol": -0.006, "RPBE": -0.008}, {"member": "Ir on a site of Ru", "r2SCAN": -0.001, "PBEsol": -0.002, "RPBE": 0.0}, {"member": "Pt on a site of Ru", "r2SCAN": -0.027, "PBEsol": -0.027, "RPBE": -0.025}, {"member": "Pb on a site of Ru", "note": "The two farthest sites differ by 0.057 eV, or 5% of the largest energy near the fault, so the reference is that uncertain.", "r2SCAN": -0.273, "PBEsol": -0.255, "RPBE": -0.248}], "agreement": {"margin": 0.01, "all methods": {"on_each_member's_sign": {"agree": 38, "disagree": 0, "too_close_to_tell": 4}, "on_each_pair's_order": {"agree": 754, "disagree": 8, "too_close_to_tell": 99}}, "PBEsol against r2SCAN": {"on_each_member's_sign": {"agree": 38, "disagree": 0, "too_close_to_tell": 4}, "on_each_pair's_order": {"agree": 758, "disagree": 8, "too_close_to_tell": 95}, "mean_difference": 0.00979, "mean_absolute_difference_as_percent_of_the_mean_size": 9.0, "mean_absolute_difference_in_changes_between_members_as_percent_of_their_mean_size": 10.7}, "RPBE against r2SCAN": {"on_each_member's_sign": {"agree": 39, "disagree": 0, "too_close_to_tell": 3}, "on_each_pair's_order": {"agree": 765, "disagree": 2, "too_close_to_tell": 94}, "mean_difference": 0.0106, "mean_absolute_difference_as_percent_of_the_mean_size": 9.5, "mean_absolute_difference_in_changes_between_members_as_percent_of_their_mean_size": 10.0}}}]}